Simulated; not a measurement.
{"property": "migration barrier, by several methods", "host": "MgO", "host_structure": "rock-salt", "defect": "interstitial He", "charge": 0, "unpaired_electrons": 0, "definition": "The highest point of the lowest path that was found on which the guest can travel without end in at least one direction, counted from the defect's lowest form (a form is a relaxed local minimum), at a fixed charge and spin. As for diffusion in equilibrium, the path needn't pass through that form, though a guest that starts there has to get out of it first. The guest may take a host atom's site while that atom stays beside it (within 3.3 Å for the lowest form, unless the path has a lower one, and about 4.7 Å on the way, or 0.3 Å more in the larger cell). It leaves out the energy to form the defect, and any trapping at others. That path is r²SCAN's, for travel in all three dimensions. Only this charge was tried. It needn't be the stable one at a given Fermi level.", "in_every_method": "The structures are r²SCAN's, in fixed supercells on the host's r²SCAN lattice, and the other methods' values are at those. A method shares the doubts of those that it builds on. There is no zero-point, thermal or spin–orbit term, and the two functionals have no added dispersion term. The values are for supercells with no spin polarisation, and a state with opposite moments on two parts of the defect can be lower.", "check_against_measurements": "The only measured barriers of interstitials in oxides were of H, Li and He in TiO₂, SnO₂ and In₂O₃. The methods agreed far better with each other than with those. The search can miss a lower form or path, which no later method would mend, and a measured barrier can include trapping or be along a harder direction.", "methods": [{"method": "r²SCAN", "program": "dft", "how": "Plane-wave PAW DFT, on the host's r²SCAN lattice, with the supercell fixed and all atoms free. Forms were relaxed from many starts and joined by climbing-image elastic bands, in r²SCAN at 420 eV, in 128 sites with one mean-value k-point. The search then went on from its low forms and hops in 250 sites with the Γ point. In all it took 37 relaxations and 13 bands in r²SCAN. r²SCAN's barrier is from single points on the deciding structures, at 520 eV with one mean-value k-point. Those runs were made earlier, and aren't among the times below.", "known_error": "It missed 5 measured barriers in oxides by 0.42 eV on average (at worst 1.16 too low).", "barrier_eV": 0.79}, {"method": "HSE06", "program": "dft", "how": "r²SCAN's value, plus the change from r²SCAN to HSE06 in self-consistent single points, in 128 sites at 520 eV with one mean-value k-point.", "known_error": "It missed 5 measured barriers in oxides by 0.44 eV on average (at worst 1.17 too low).", "barrier_eV": 0.75}, {"method": "RPA+ on r²SCAN's orbitals", "program": "dft", "how": "r²SCAN's value, plus the change from r²SCAN to exact exchange with random-phase correlation and a local short-range correction, evaluated once on r²SCAN's orbitals. That is for the whole cell of 128 sites at 500 eV, without the cores' correlation, at the one k-point (½, ½, 0).", "known_error": "It missed 5 measured barriers in oxides by 0.47 eV on average (at worst 1.16 too low). Another k-point moved its change by up to 0.24 eV in a test with a small gap, and by 0.03 or less in four others.", "barrier_eV": 0.75, "each_run_with_its_scf": ["39.3 minutes on 32 vCPUs, with 33 GiB", "37.6 minutes on 32 vCPUs, with 33 GiB"]}, {"method": "RPA+ on HSE06's orbitals", "program": "dft", "how": "HSE06's value, plus the change from HSE06 to exact exchange with random-phase correlation and a local short-range correction, evaluated once on HSE06's orbitals. That is for the whole cell of 128 sites at 500 eV, without the cores' correlation, at the one k-point (½, ½, 0).", "known_error": "It missed 5 measured barriers in oxides by 0.47 eV on average (at worst 1.16 too low). Other k-points moved its change by up to 0.05 eV in five hops in Si and Ge.", "barrier_eV": 0.75, "each_run_with_its_scf": ["50.0 minutes on 60 vCPUs, with 46 GiB", "59.4 minutes on 60 vCPUs, with 46 GiB"]}, {"method": "CCSD(T) embedded in RPA+", "program": "dft", "how": "The value in RPA+ on HSE06's orbitals, plus the change when coupled cluster with singles, doubles and perturbative triples replaces it for 66 electrons on and around 1 He, 4 Mg and 4 O, in the same cell and at the same k-point. It keeps about 8 to 11 virtual natural orbitals for each occupied one, with an MP2 correction for more. The rest of the crystal stays in RPA+.", "known_error": "It missed 5 measured barriers in oxides by 0.46 eV on average (at worst 1.13 too low). A larger region or more virtual orbitals moved it by up to 0.03 eV in five simple closed-shell hops.", "barrier_eV": 0.76, "each_run_with_its_scf_and_rpa": ["100.8 minutes on 60 vCPUs, with 49 GiB", "140.5 minutes on 60 vCPUs, with 50 GiB"]}], "warnings_in_those_runs": {"correlation_precision": "With these settings, the correlated method runs partly below double precision."}, "structures": {"about": "r²SCAN's places in the smaller cell, in Å, of the atoms near the change, at the minimum and then at the saddle, where like atoms are paired by nearness. The saddle needn't lie beside the minimum, so the arrows needn't show a single hop, and an atom's periodic image may be nearer to the guest than the place that is shown. A star marks CCSD(T)'s region.", "unit_cell_ang": [[4.204, 0.0, 0.0], [0.0, 4.204, 0.0], [0.0, 0.0, 4.204]], "supercell_ang": [[0.0, 8.409, 8.409], [8.409, 0.0, 8.409], [8.409, 8.409, 0.0]], "atoms": ["He* 0.00 0.00 0.00 → -1.05 0.00 0.00", "Mg* -1.09 1.10 -1.09 → -1.05 1.21 -1.20", "Mg* -1.09 -1.09 1.10 → -1.05 -1.21 1.21", "O* -1.11 -1.12 -1.11 → -1.05 -1.28 -1.28", "O* -1.11 1.12 1.12 → -1.05 1.28 1.29", "Mg* 1.10 -1.10 -1.09 → 1.00 -1.09 -1.08", "Mg* 1.10 1.10 1.10 → 1.00 1.09 1.09", "O* 1.12 1.11 -1.11 → 0.99 1.05 -1.04", "O* 1.12 -1.12 1.12 → 0.99 -1.05 1.05", "O -3.15 1.06 -1.05 → -3.08 1.05 -1.04", "O -3.15 -1.05 1.06 → -3.08 -1.05 1.05", "Mg -3.16 -1.06 -1.06 → -3.09 -1.09 -1.08", "Mg -3.16 1.06 1.06 → -3.09 1.09 1.09"]}, "run_times": ["r²SCAN single point, in the DFT code, 2 runs (129 atoms): 13 to 15 s each on 16 vCPUs (AMD EPYC).", "HSE06 single point, in the DFT code, 2 runs (129 atoms): 125 s each on 16 vCPUs (AMD EPYC).", "RPA+ single point on r²SCAN's orbitals, in the DFT code, 2 runs (129 atoms): 2,258 to 2,358 s each on 32 vCPUs (AMD EPYC).", "RPA+ single point on HSE06's orbitals, in the DFT code, 2 runs (129 atoms): 3,001 to 3,567 s each on 60 vCPUs (Intel Xeon).", "CCSD(T) within RPA+ single point on HSE06's orbitals, in the DFT code, 2 runs (129 atoms): 6,051 to 8,431 s each on 60 vCPUs (Intel Xeon)."]}